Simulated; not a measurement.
{"formula": "C8H7N3OS", "space_group": "P2_1/c", "property": "effective masses", "method": {"name": "r²SCAN+rVV10 without spin–orbit coupling or phonons, as the bare bands' conductivity masses, averaged over each edge's carriers at 300 K", "program": "The DFT code and BoltzTraP2 26.3.1"}, "notes": ["A carrier's mass is the harmonic mean over directions.", "The distance to the next band is the least at one k-point, among the states within 0.1 eV of the edge.", "Values are capped at 50 mₑ. A heavier mass is only rough, and the interpolation's noise can make it far too light.", "Coordinates of k are in the reciprocal axes of the conventional cell.", "The remaining notes are on the crystal's structure and ground state.", "In a crystal of molecules, the gap in r²SCAN+rVV10 was typically 35 to 45% narrower than by G₀W₀ in our tests."], "caution": "Some of these results are doubtful; see the notes after them.", "structure": {"cell": {"a": 9.77, "b": 4.118, "c": 19.917, "beta": 100.25}, "sites": [["C", "4e", 0.0009, 0.1014, 0.1753], ["C", "4e", 0.0558, 0.1155, 0.8736], ["C", "4e", 0.1349, 0.6192, 0.575], ["C", "4e", 0.1367, 0.2234, 0.1763], ["C", "4e", 0.2056, 0.7253, 0.5231], ["C", "4e", 0.3366, 0.6148, 0.5226], ["C", "4e", 0.3422, 0.1869, 0.1201], ["C", "4e", 0.3994, 0.5636, 0.8437], ["H", "4e", 0.0542, 0.68, 0.285], ["H", "4e", 0.1596, 0.2113, 0.8736], ["H", "4e", 0.1501, 0.6081, 0.9857], ["H", "4e", 0.3336, 0.0807, 0.3047], ["H", "4e", 0.3578, 0.6914, 0.3445], ["H", "4e", 0.3948, 0.6849, 0.4833], ["H", "4e", 0.407, 0.0514, 0.3935], ["O", "4e", 0.198, 0.0787, 0.7172], ["N", "4e", 0.008, 0.725, 0.5765], ["N", "4e", 0.2053, 0.0983, 0.1235], ["N", "4e", 0.4047, 0.0869, 0.0711], ["S", "4e", 0.4343, 0.0633, 0.6835]], "relaxed_in": "r²SCAN+rVV10", "starting_structure": "a measured one from the Crystallography Open Database"}, "values": {"electron_mass_mₑ": 2.0, "electron_masses_by_direction_mₑ": {"along b": 1.0, "at 17° from c": 2.6, "at 17° from the normal to the bc plane": 6.6}, "electron_density_of_states_mass_mₑ": 2.1, "effective_density_of_conduction_states_at_300_K_per_cm3": 7.6e+19, "conduction_bottom_at": "Γ", "distance_to_the_next_conduction_band_eV": 0.0, "hole_mass_mₑ": 4.6, "hole_masses_by_direction_mₑ": {"along b": 1.7, "along a": 14, "normal to the ab plane": "over 50"}, "hole_density_of_states_mass_mₑ": 5.9, "effective_density_of_valence_states_at_300_K_per_cm3": 3.6e+20, "valence_top_at": "zone-boundary point k = (0.5, 0.5, −0.5)", "distance_to_the_next_valence_band_eV": 0.0}, "ground_state": {"method": "r²SCAN+rVV10", "program": "dft", "energy_above_hull_meV_per_atom": 241, "magnetic_order": "none"}, "notes_on_the_results": {"notes": ["Holes, whose edge lies at the zone-boundary point k = (0.5, 0.5, −0.5): 1.71 mₑ along b, 13.8 along a and 820 normal to the ab plane, with a harmonic mean of 4.56. Their density-of-states mass, with all bands and valleys, is 5.89 mₑ. Two bands meet at the edge, to within 5 meV."], "on_the_method": {"known_error": "We have no test on crystals of molecules or on bands as narrow as its holes', whose masses depend strongly on the functional, and whose real carriers often hop as small polarons."}}, "run_times": {"this_property": ["r²SCAN+rVV10 single point with band energies, 6 runs (80 atoms, 12 k-points): from 9 s (bands at 1 k-point) to 87 s (bands at 166 k-points) on 16 vCPUs (Intel Xeon), summing to 5.9 min.", "BoltzTraP2, band interpolation and Boltzmann transport (80 atoms, 8 bands, 308 irreducible k-points): 6 s on 4 vCPUs (Intel Xeon).", "Together these used 95 vCPU-minutes."]}}